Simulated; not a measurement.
{"formula": "LaMg3P3", "space_group": "P6_3/mmc", "property": "spin–orbit splittings at the band edges", "method": {"name": "r²SCAN with spin–orbit coupling", "program": "dft", "known_error": "In our tests on 11 semiconductors with no atom heavier than tellurium, r²SCAN's split-off energies were typically 5% under the measured ones (in Carrier and Wei, arXiv:cond-mat/0403409), while its gaps are usually too narrow, and its spin splittings have had only one test against measurement (Sakano et al., arXiv:1205.3005)."}, "notes": ["The bands, and so the gap, were made self-consistent with spin–orbit coupling, with no atom moved.", "The crystal has an inversion, which with time reversal keeps every level twofold, so no band's spins are split.", "The remaining notes are on the crystal's structure and ground state.", "The gap in r²SCAN is typically 20 to 30% too narrow, by our tests."], "values": {"r²SCAN_gap_without_the_coupling_eV": 1.15, "r²SCAN_gap_with_the_coupling_eV": 1.13, "valence_top_at": "Γ", "conduction_bottom_at": "M", "valence_spin_splitting_meV": 0, "valence_spin_splitting_coefficient_α_eV_Å": 0, "conduction_spin_splitting_meV": 0, "conduction_spin_splitting_coefficient_α_eV_Å": 0}, "structure": {"cell": {"a": 4.254, "c": 21.065}, "sites": [["La", "2a", 0, 0, 0], ["Mg", "2c", "1/3", "2/3", 0.25], ["Mg", "4f", "1/3", "2/3", 0.6322], ["P", "2d", "1/3", "2/3", 0.75], ["P", "4f", "1/3", "2/3", 0.0834]], "relaxed_in": "r²SCAN", "starting_structure": "a calculated one, made by putting other elements into a structure from the Materials Project or the Crystallography Open Database and relaxing it with the learned potential PET-OMat"}, "ground_state": {"method": "r²SCAN", "program": "dft", "energy_above_hull_meV_per_atom": 19, "magnetic_order": "none"}, "notes_on_the_results": {"notes": ["Without the coupling, neither edge is a threefold level that lies clear of the other bands, so no split-off energy is given."]}, "run_times": {"this_property": ["r²SCAN+SOC single point with band energies (14 atoms, 54 k-points, with a search for the band edges over many further k-points): 18 s on 16 vCPUs (AMD EPYC)."]}}